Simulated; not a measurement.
{"formula": "SrCoTeO6", "space_group": "C2", "property": "altermagnetism and spin splitting", "method": {"name": "r²SCAN+U (U = 2.3 eV on Co)", "program": "dft", "known_error": "Its classing of a given order agreed with a second analysis for all 137 antiferromagnets in our tests, so it is as sure as the calculated order and structure."}, "notes": ["These values belong to the calculated collinear order, which may well not be the real one, and another order would have others.", "In the calculated order, spins are opposed in all of the Co–Co pairs at 5.02 Å and in none at 5.06 Å. The real crystal's pattern can be another.", "The values leave out spin–orbit coupling.", "The remaining notes are on the crystal's structure and ground state.", "The crystal's structure is within 0.1 Å of space group P312.", "In our tests on oxides, the gap in r²SCAN with a U missed measured ones by 0.5 eV on average, and was about as often too wide as too narrow.", "r²SCAN+U can choose the wrong magnetic order, or give one to a crystal that really has none.", "With a U, an order of the d orbitals can distort a crystal far more than it really does."], "caution": "The crystal's structure or ground state is in some doubt; see the notes after the results.", "values": {"is_altermagnet": false, "largest_spin_moment_within_a_sphere_μB": 0.94}, "structure": {"cell": {"a": 5.056, "b": 8.673, "c": 5.443, "beta": 90.57}, "sites": [["Sr", "2a", 0, 0, 0], ["Co", "2b", 0, 0.6701, 0.5], ["Te", "2b", 0, 0.3322, 0.5], ["O", "4c", 0.1192, 0.5028, 0.6969], ["O", "4c", 0.1841, 0.8059, 0.697], ["O", "4c", 0.1941, 0.1877, 0.6987]], "relaxed_in": "r²SCAN+U (U = 2.3 eV on Co)", "starting_structure": "a calculated one from the Alexandria database"}, "ground_state": {"method": "r²SCAN+U", "program": "dft", "energy_above_hull_meV_per_atom": 2, "magnetic_order": "antiferromagnetic", "kind_of_order_is_decided_in_this_method": false}, "notes_on_the_results": {"notes": ["It isn't an altermagnet, since a translation takes one spin's atoms to the other's, which makes the two spins' bands the same at every k-point. None of the orders that were searched is one.", "The remaining notes are on the crystal's structure and ground state.", "The crystal's relaxation began in space group P312 with 9 atoms in the primitive cell, and didn't keep that symmetry.", "The magnetic order is undecided, since the lowest states are too close to rank with confidence.", "The gap depends on the order: in r²SCAN+U and on the same k-points, another state, with a net moment of 1.0 μB per formula unit, has a gap that is 0.08 eV narrower."]}}